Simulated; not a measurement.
{"formula": "ScB9N", "space_group": "R-3m", "property": "electric field gradients and quadrupole couplings", "method": {"name": "r²SCAN", "program": "dft", "known_error": "In our tests on 74 crystals, 83 quadrupole couplings of various elements lay typically 10% from the measured ones, and within 25% four times in five, though small ones can be far off."}, "notes": ["The gradients are for atoms at rest. Vzz is the tensor's principal value of largest size. A coupling is the size of eQVzz/h, for the isotope's tabulated quadrupole moment Q (Stone, IAEA, INDC(NDS)-0833, 2021). A site's number counts its element's sites in the structure's order."], "caution": "Some of these results are doubtful; see the notes after them.", "structure": {"cell": {"a": 5.455, "c": 20.23}, "sites": [["Sc", "6c", 0, 0, 0.1967], ["B", "18h", 0.1081, 0.8919, 0.0678], ["B", "18h", 0.1086, 0.8914, 0.5351], ["B", "18h", 0.1565, 0.8435, 0.6816], ["N", "6c", 0, 0, 0.3043]], "relaxed_in": "r²SCAN", "starting_structure": "a guess, made by putting other elements into another crystal's structure, and relaxing or resizing it with learned potentials"}, "values": {"sites": {"Sc": {"Vzz_1e21_V_per_m2": -1.77, "asymmetry": 0.0, "isotope": "45Sc", "quadrupole_coupling_size_MHz": 9.39, "highest_NQR_line_MHz": 2.01}, "B1": {"Vzz_1e21_V_per_m2": -0.82, "asymmetry": 0.04, "Vzz_axis": "towards a neighbouring B", "isotope": "11B", "quadrupole_coupling_size_MHz": 0.809, "highest_NQR_line_MHz": 0.405}, "B2": {"Vzz_1e21_V_per_m2": -1.06, "asymmetry": 0.25, "Vzz_axis": "towards a neighbouring B", "isotope": "11B", "quadrupole_coupling_size_MHz": 1.04, "highest_NQR_line_MHz": 0.526}, "B3": {"Vzz_1e21_V_per_m2": 0.34, "asymmetry": 0.08, "Vzz_axis": "along c", "isotope": "11B", "quadrupole_coupling_size_MHz": 0.331, "highest_NQR_line_MHz": 0.166}, "N": {"Vzz_1e21_V_per_m2": -4.68, "asymmetry": 0.0, "isotope": "14N", "quadrupole_coupling_size_MHz": 2.31, "highest_NQR_line_MHz": 1.74}}}, "ground_state": {"method": "r²SCAN", "program": "dft", "energy_above_hull_meV_per_atom": 0, "magnetic_order": "none"}, "notes_on_the_results": {"notes": ["By Löwdin's projections, B1's p orbital along the axis of Vzz holds 0.91 electrons, and the two across it 0.77 each on average; B2's p orbital along the axis of Vzz holds 0.91 electrons, and the two across it 0.80 each on average; B3's p orbital along the axis of Vzz holds 0.75 electrons, and the two across it 0.75 each on average. These counts move charge from anions to cations, so they compare only between sites with like neighbours, and to about 0.03 electron. In our tests an imbalance of under 0.2 electron followed the gradient poorly.", "At Sc and N, a coarser mesh of k-points may change the gradient by up to a quarter, or by 0.04 × 10²¹ V/m² where it is small."]}, "run_times": {"this_property": ["r²SCAN single point with electric field gradients, 2 runs (22 atoms): 5 s (675 k-points) and 6 s (1,372 k-points) on 16 vCPUs (AMD EPYC).", "r²SCAN single point (22 atoms, 675 k-points): 7 s on 16 vCPUs (AMD EPYC).", "Together these used 4.8 vCPU-minutes."]}}